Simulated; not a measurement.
{"formula": "LiHoS2", "space_group": "R-3m", "property": "quasiparticle band gap", "method": {"name": "G₀W₀ from r²SCAN, without phonons or spin–orbit coupling", "program": "our DFT code", "known_error": "In our tests on six semiconductors with 4f electrons in the core, G₀W₀ from r²SCAN missed the measured optical gap by up to 0.5 eV, either way."}, "notes": ["The 4f electrons of Ho are held in the core, so this is the gap between the other bands, and any 4f level inside it is missed. There is no harder PAW file with that core, so every run has the usual one for Ho.", "Excitons absorb light below this gap: by some tens of meV in a covalent semiconductor, by up to several tenths of an eV in an oxide, and by 1 to 4 eV where molecular ions or separate groups, such as NO₂⁻ or VO₄³⁻, hold them.", "Our DFT code gives the quasiparticle levels, and our own scripts extrapolate them in plane waves and k-points and interpolate them onto a denser mesh of k-points.", "Coordinates of k are in the reciprocal axes of the conventional cell.", "The remaining notes are on the crystal's structure and ground state.", "Ho is calculated as trivalent, with its 4f electrons held in the core, so their moment and levels are left out. Its PAW file is pslibrary's, regenerated with an added f projector that was set by agreement with VASP."], "caution": "The crystal's structure or ground state is in some doubt; see the notes after the results.", "structure": {"cell": {"a": 3.883, "c": 18.489}, "sites": [["Li", "3a", 0, 0, 0], ["Ho", "3b", 0, 0, 0.5], ["S", "6c", 0, 0, 0.2495]], "relaxed_in": "r²SCAN", "starting_structure": "a calculated one from the Materials Project"}, "values": {"band_gap_eV": 3.62, "gap_type": "indirect", "valence_top_at": "Γ", "conduction_bottom_at": "zone-boundary point k = (0, 0.5, 1)", "least_direct_gap_eV": 4.71, "least_direct_gap_at": "zone-boundary point k = (0, 0.5, 1)", "numerical_error_eV": 0.06, "quasiparticle_weight_at_valence_top": 0.78, "quasiparticle_weight_at_conduction_bottom": 0.81, "gap_between_the_same_states_in_r²SCAN_eV": 2.38, "gap_between_the_same_states_with_bare_exchange_eV": 9.1}, "ground_state": {"method": "r²SCAN", "program": "our DFT code", "energy_above_hull_meV_per_atom": 0, "band_gap_eV": 2.37, "magnetic_order_without_4f_moments": "none"}, "notes_on_the_results": {"notes": ["On 128 k-points, with the screening and the empty bands cut off at 100 eV, G₀W₀'s gap is an unconverged 3.43 eV. Extrapolating the mesh, from 32 and 128 points, changes that by +0.02 eV. Extrapolating the basis, by runs with harder PAW files and cutoffs of up to 400 eV on a coarser mesh, and by a remainder that is fitted to higher cutoffs in small cells, changes it by +0.18 eV. The numerical error is about ±0.06 eV, mostly from the basis.", "The remaining notes are on the crystal's structure and ground state.", "Only estimates put some other structures of this formula higher, so one may still be lower. They rest partly on a stored DFT result in VASP's r²SCAN+rVV10, shifted by a fit to the scale of our DFT code's r²SCAN, and partly on a structure that a learned potential relaxed, and DFT didn't."]}, "run_times": {"this_property": ["Our DFT code, G₀W₀@r²SCAN quasiparticle energies with their ground state, 6 runs (4 atoms): from 5 s (4 k-points, 196 bands, 100 eV screening cutoff) to 30 s (4 k-points, 1,475 bands, 400 eV screening cutoff) on 4 vCPUs (AMD EPYC), summing to 88 s.", "Our DFT code, r²SCAN single point with band energies (4 atoms, 108 k-points, bands at 12 k-points): 4 s on 4 vCPUs (AMD EPYC).", "Together these used 6.1 vCPU-minutes."]}}